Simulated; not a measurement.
{"formula": "InS", "space_group": "Pnnm", "property": "lattice thermal conductivity", "of": {"temperature_K": 600}, "method": {"name": "the phonons' Boltzmann equation with three-phonon, four-phonon and isotope scattering, and wave-like tunnelling between branches, on forces from r²SCAN", "program": "The DFT code, phono3py 4.13 and FourPhonon 1.3, with our own scripts for the force constants", "known_error": "In our test of r²SCAN near 300 K on 44 crystals that are bonded in three dimensions, it lay typically 13% above single crystals' measured values and 50% above polycrystals', and one in ten was off by a factor of 2."}, "notes": ["The conductivity is a mean over directions, for the perfect lattice as it is at 0 K, whether or not that survives to this temperature.", "The force constants were fitted to the forces in 140 randomly displaced supercells, with Born charges found by perturbation theory with r²SCAN.", "The strongest bonds set the cubic forces' share, which says little of a loosely held atom.", "The carriers' medians are weighted by the heat that each mode carries, and that of the free path needn't be the product of the other two. These medians follow whichever modes still carry the heat, so more scattering can raise them.", "The carriers' speed along a direction is only its part that way, and the figures that name no direction are of the mean.", "Branches are counted from the lowest at each wavevector.", "The phonons' mesh has 1,547 wavevectors, and a listed mode's share of the heat is that of all its equivalent wavevectors together. The modes nearest Γ also stand for the longer waves that the mesh misses, so their shares, and those of the lowest frequencies, depend on the mesh.", "Tunnelling between branches is in the conductivity, and is left out of the shares of the heat and of the medians. Tunnelling isn't calculated again for any figure in grains, with one isotope or without four-phonon scattering.", "The grains' walls are taken to scatter every phonon.", "Wavevectors q are in the reciprocal axes of the conventional cell.", "The remaining notes are on the crystal's structure and ground state.", "The gap in r²SCAN is typically 20 to 30% too narrow, by our tests."], "caution": "The crystal's structure or ground state is in some doubt; see the notes after the results.", "structure": {"cell": {"a": 4.706, "b": 10.657, "c": 3.964}, "sites": [["In", "4g", 0.124, 0.1194, 0], ["S", "4g", 0.0419, 0.6552, 0]], "relaxed_in": "r²SCAN", "starting_structure": "a measured one from the Crystallography Open Database"}, "values": {"conductivity_W_per_m_K": 3.0, "conductivity_by_axis_W_per_m_K": {"a": 1.6, "b": 3.1, "c": 4.3}, "isotopically_pure_conductivity_W_per_m_K": 3.0, "conductivity_in_100_nm_grains_W_per_m_K": 1.9, "lattice_thermal_diffusivity_mm2_per_s": 1.8, "isochoric_heat_capacity_MJ_per_m3_K": 1.63, "heat_carriers": {"median_free_path_nm": 48, "median_speed_km_per_s": 1.9, "median_lifetime_ps": 23, "percent_of_heat_capacity_that_carries_half_the_heat": 0.81}, "heat_carriers_along_the_best_direction": {"median_speed_km_per_s": 1.6, "median_lifetime_ps": 18, "percent_of_heat_capacity_that_carries_half_the_heat": 0.66}, "heat_carriers_along_the_worst_direction": {"median_speed_km_per_s": 1.4, "median_lifetime_ps": 21, "percent_of_heat_capacity_that_carries_half_the_heat": 0.35}, "frequency_below_which_heat_is_carried_cm-1": {"50%": 31, "90%": 85}, "percent_of_heat_by_frequency_cm-1": {"0 to 20": 22, "20 to 40": 42, "40 to 60": 15, "60 to 80": 10, "80 to 100": 6, "100 to 120": 2, "over 120": 4}, "percent_of_heat_by_branch": {"1": 28, "2": 25, "3": 22, "4": 4, "5": 4, "6": 2, "7 to 24": 14}, "modes_that_carry_the_most_heat": [{"branch": 3, "at": "q = (0, 0, 1/17)", "equivalent_wavevectors": 2, "frequency_cm-1": 19, "speed_km_per_s": 3.8, "lifetime_ps": 110, "percent_of_heat": 2.9}, {"branch": 3, "at": "q = (0, 1/7, 1/17)", "equivalent_wavevectors": 4, "frequency_cm-1": 25, "speed_km_per_s": 3.7, "lifetime_ps": 55, "percent_of_heat": 2.3}, {"branch": 3, "at": "q = (0, 1/7, 0)", "equivalent_wavevectors": 2, "frequency_cm-1": 21, "speed_km_per_s": 4.5, "lifetime_ps": 68, "percent_of_heat": 2.1}, {"branch": 2, "at": "q = (0, 1/7, 1/17)", "equivalent_wavevectors": 4, "frequency_cm-1": 19, "speed_km_per_s": 2.8, "lifetime_ps": 91, "percent_of_heat": 2.0}, {"branch": 3, "at": "q = (1/13, 1/7, 1/17)", "equivalent_wavevectors": 8, "frequency_cm-1": 31, "speed_km_per_s": 3.5, "lifetime_ps": 30, "percent_of_heat": 2.0}, {"branch": 1, "at": "q = (1/13, 1/7, 1/17)", "equivalent_wavevectors": 8, "frequency_cm-1": 13, "speed_km_per_s": 2.1, "lifetime_ps": 83, "percent_of_heat": 2.0}, {"branch": 2, "at": "q = (1/13, 1/7, 1/17)", "equivalent_wavevectors": 8, "frequency_cm-1": 22, "speed_km_per_s": 2.6, "lifetime_ps": 52, "percent_of_heat": 1.9}, {"branch": 3, "at": "q = (1/13, 1/7, 0)", "equivalent_wavevectors": 4, "frequency_cm-1": 27, "speed_km_per_s": 4.0, "lifetime_ps": 34, "percent_of_heat": 1.6}], "heat_capacity_weighted_anharmonic_linewidth_percent_of_frequency": 3.7, "cubic_forces_at_classical_thermal_displacements_percent_of_harmonic": 27, "four_phonon_percent_of_heat_carrying_phonons_scattering": 11, "tunnelling_percent_of_conductivity": 4}, "ground_state": {"method": "r²SCAN", "program": "dft", "energy_above_hull_meV_per_atom": 0, "magnetic_order": "none"}, "notes_on_the_results": {"notes": ["The conductivity would be 13% higher without four-phonon scattering, and 3% lower in the relaxation-time approximation.", "Our own correction for the longest sound waves, which phono3py's mesh samples poorly, gives 11% of the conductivity.", "A separate calculation of its harmonic spectrum, by frozen waves, found no imaginary mode at its own wavevectors.", "The remaining notes are on the crystal's structure and ground state.", "Its volume ends 7% larger than in the measured structure from which it began, which is beyond the usual error."]}, "run_times": {"this_property": ["Drawing of randomly displaced supercells: 1 s on 4 vCPUs (Intel Xeon).", "r²SCAN single point, 76 runs: from 7 s (40 atoms, 2×2×2 k-mesh) to 28 s (40 atoms, 10 k-points) on 16 vCPUs, summing to 14 min.", "r²SCAN single point, 68 runs: from 21 s (24 atoms, 12 k-points) to 69 s (32 atoms, 9 k-points) on 4 vCPUs, summing to 46 min.", "r²SCAN DFPT permittivity and Born charges with their ground state (8 atoms, 80 k-points, 320-point k-mesh for the field's response in a reduced basis): 86 s on 16 vCPUs (Intel Xeon).", "phono3py and FourPhonon, phonon Boltzmann transport with three-phonon scattering and randomly sampled four-phonon processes, after a fit of force constants to given forces (8 atoms, 1,547 three-phonon q-points): 4.0 min on 16 vCPUs (Intel Xeon).", "Together these used 8.2 vCPU-hours."]}}